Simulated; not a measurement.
{"formula": "ZnMoN2", "space_group": "P6_3/mmc", "property": "orbital make-up of the electronic states", "method": {"name": "r²SCAN, with Löwdin's projections of the states", "program": "our DFT code", "known_error": "In our tests on 61 crystals, our DFT code and VASP agreed within 0.05 eV on a centre and 1 point on a share nine times in ten, but another choice of orbitals often changes a share by 10 to 60% of itself, and typically moves a centre by 0.1 eV, or by 0.3 for an early metal's d and 0.7 for a metal's p."}, "notes": ["Our DFT code projects the states on free atoms' orbitals, made orthogonal by Löwdin's method, and our own script averages over energy, so counts and shares are approximate.", "A shell's centre is the mean energy of the middle 80% of its filled states, over all its element's atoms, and its marks are the means around their 10% and 90% points. Its count includes its share of the bonds, so a formally empty shell has one too.", "What a shell has below the lowest energy that is counted, as in the 2s bands of N, O and F, is left out, so its count can be short.", "In our tests against measurement (in arXiv:1505.05245 and arXiv:2007.11150), r²SCAN put the d states of Zn and Cd 1.6 to 3.2 eV too high.", "Energies are from the valence-band top, and states are counted down to −12 eV, or −17 for Zn 3d. A shell may have gaps between its marks, so its centre is a mean and needn't be a level. Weight in a distant band can pull a mark far out, and the centre too.", "The shares of the highest filled and the lowest empty state are means over any states that are degenerate with them. Those within 0.3 eV can differ, since a flatter band nearby can outweigh that state.", "The rest of the states lies in shells that aren't named, such as most elements' outer s, or in no orbital, as between the atoms. Most metals' empty p shells aren't projected on, so their neighbours' counts and shares take in part of that weight."], "caution": "The crystal's structure or ground state is in some doubt; see the notes after the results.", "values": {"filled_shells": {"Zn 3d": {"electrons_per_atom": 10.0, "centre_eV": -7.48, "lower_mark_eV": -8.3, "upper_mark_eV": -5.4}, "Mo 4d": {"electrons_per_atom": 4.3, "centre_eV": -4.27, "lower_mark_eV": -8.0, "upper_mark_eV": -1.6}, "N 2p": {"electrons_per_atom": 4.3, "centre_eV": -5.02, "lower_mark_eV": -8.2, "upper_mark_eV": -2.4}}, "shares_within_0.3_eV_of_the_valence_band_top_percent": {"Mo 4d": 54, "N 2p": 42, "Zn 3d": 1, "the rest": 4}, "shares_within_0.3_eV_of_the_conduction_band_bottom_percent": {"Mo 4d": 55, "N 2p": 12, "the rest": 33}, "shares_of_the_highest_filled_state_percent": {"Mo 4d": 56, "N 2p": 41, "the rest": 3}, "shares_of_the_lowest_empty_state_percent": {"Mo 4d": 54, "N 2p": 10, "the rest": 36}}, "structure": {"cell": {"a": 2.905, "c": 10.694}, "sites": [["Zn", "2a", 0, 0, 0], ["Mo", "2c", "1/3", "2/3", 0.25], ["N", "4f", "1/3", "2/3", 0.6294]], "relaxed_in": "r²SCAN", "starting_structure": "a calculated one from the Open Quantum Materials Database"}, "ground_state": {"method": "r²SCAN", "program": "our DFT code", "energy_above_hull_meV_per_atom": 22, "magnetic_order": "none"}, "notes_on_the_results": {"notes": ["The remaining notes are on the crystal's structure and ground state.", "Another structure of this formula, one from the Materials Project in space group P6_3mc, lies 15 meV per atom below the crystal.", "In r²SCAN, a gap as narrow as this crystal's is often half the real one, or less."]}, "run_times": {"this_property": ["Our DFT code, r²SCAN single point with density of states (8 atoms, 432 k-points, 2,904-point k-mesh for the density of states): 17 s on 4 vCPUs (AMD EPYC)."]}}